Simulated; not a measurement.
{"formula": "Ag3TaS4", "space_group": "P-43m", "property": "core-level shift in X-ray photoemission", "of": {"line": "S 2p", "reference": "2H-TaS₂, in space group 194"}, "method": {"name": "r²SCAN without spin–orbit coupling, with a core electron taken out of one atom in a supercell of 32 atoms, and the valence electrons relaxed (ΔSCF). Our own script subtracts the reference crystal's result", "program": "VASP 6.6.1, with our DFT code and pydefect 0.10.1 for a charged supercell's images", "known_error": "In our tests on 31 lines of mostly covalent crystals with a gap and no oxygen or halogen, it missed the measured shifts by 0.3 eV on average, usually too high, and by about 0.9 in diamond, AlN and ZnS, while in ionic oxides most shifts were about 1 eV too high."}, "notes": ["The hole leaves the supercell charged. The screening part includes a correction of +0.48 eV for its periodic images, with the electrons' permittivity of 4.6 that our DFT code gives in r²SCAN.", "Counted from the valence band's top, as the known error's measurements of such crystals are too, a shift tells as much of that top as of the atom's charge. Counted from the Fermi level, as most spectra are, the line would lie higher by up to that top's real distance from the conduction band. The top is r²SCAN's, whose error differs between kinds of state, so a small shift between two crystals with unlike tops may be the functional's.", "A positive shift is a higher binding energy than the reference's. The initial-state part is from the level's depth in the ground state, and the screening part is positive where the hole is screened less well than in the reference. Satellites, vibrations and surfaces are left out.", "The level's depth is from the crystal's own cell, and the screening part from two runs of the supercell with the same settings, with the hole and without. There the hole's atom is a species of its own, and the others may have softer PAW files.", "The reference was calculated at its measured structure.", "The remaining notes are on the crystal's structure and ground state.", "r²SCAN+rVV10 puts Cu's and Ag's filled d levels too high, so such a compound's gap is typically 0.6 to 1.1 eV too narrow, and can close."], "values": {"binding_energy_from_the_valence_band_top_eV": 161.55, "binding_energy_shift_eV": 0.74, "initial_state_part_eV": 0.13, "screening_part_eV": 0.61, "counted_from": "the valence band's top", "reference_counted_from": "the Fermi level"}, "structure": {"cell": {"a": 6.015}, "sites": [["Ag", "3c", 0, 0.5, 0.5], ["Ta", "1b", 0.5, 0.5, 0.5], ["S", "4e", 0.2762, 0.2762, 0.2762]], "relaxed_in": "r²SCAN+rVV10", "starting_structure": "a calculated one, made by putting other elements into a structure from the Materials Project or the Crystallography Open Database and relaxing it with the learned potential PET-OMat"}, "ground_state": {"method": "r²SCAN+rVV10", "program": "our DFT code", "energy_above_hull_meV_per_atom": 34, "magnetic_order": "none"}, "run_times": {"this_property": ["Our DFT code, r²SCAN DFPT permittivity and Born charges with their ground state (8 atoms, 5×5×5 k-mesh, further k-points of its own for the field's response): 20 s on 4 vCPUs (AMD EPYC).", "pydefect, image-charge correction: 3 s on 4 vCPUs (AMD EPYC).", "Its runs, timed or not, include those on its reference."]}}